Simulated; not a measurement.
{"formula": "In2Nb6VCl18", "space_group": "R-3", "property": "band gap", "method": {"name": "HSE06, without phonons or spin–orbit coupling", "program": "dft", "known_error": "In our tests on 44 magnetic insulators of 3d metals, HSE06 missed the measured gap, mostly an edge of absorption, by 0.7 eV on average, and was usually too wide."}, "notes": ["The least direct gap is taken within one spin.", "HSE06's band edges were sought on its k-mesh, at points where the ground state's bands lie at or near their edges, and where its own levels pointed to a narrower gap. So a place that symmetry doesn't fix is usually taken from those bands, and is only rough.", "HSE06 can hold up moments and open a false gap in a compound that is really a metal, as many with one d electron or a mixed valence are.", "HSE06 with spin–orbit coupling isn't set up here for magnets.", "Spin–orbit coupling, which is left out, may change this gap.", "Coordinates of k are in the reciprocal axes of the conventional cell.", "The remaining notes are on the crystal's structure and ground state.", "r²SCAN+U can choose the wrong magnetic order, or give one to a crystal that really has none."], "caution": "The crystal's structure or ground state is in some doubt; see the notes after the results.", "structure": {"cell": {"a": 9.193, "c": 25.333}, "sites": [["In", "6c", 0, 0, 0.2787], ["Nb", "18f", 0.0438, 0.2017, 0.5471], ["V", "3a", 0, 0, 0], ["Cl", "18f", 0.0298, 0.2414, 0.942], ["Cl", "18f", 0.0484, 0.2438, 0.1675], ["Cl", "18f", 0.0507, 0.2364, 0.3889]], "relaxed_in": "r²SCAN+U (U = 1 eV on V)", "starting_structure": "a calculated one from the Materials Cloud three-dimensional crystals database, as copied in the data set Massive Atomic Diversity"}, "values": {"band_gap_eV": 1.15, "gap_type": "between opposite spins", "valence_top_at": "Γ", "conduction_bottom_at": "near k = (0.27, 0.29, 0.63)", "least_direct_gap_eV": 1.23, "least_direct_gap_at": "Γ", "band_gap_with_spin_orbit_eV": null, "sizes_of_the_largest_moments_within_atomic_spheres_μB": {"V": 2.56}}, "ground_state": {"method": "r²SCAN+U", "program": "dft", "energy_above_hull_meV_per_atom": 9, "band_gap_eV": 0.8, "magnetic_order": "ferromagnetic", "kind_of_order_is_decided_in_this_method": false}, "notes_on_the_results": {"notes": ["The valence top is in the minority spin, and the conduction bottom in the other.", "The remaining notes are on the crystal's structure and ground state.", "The magnetic order is undecided, since the lowest states are too close to rank with confidence. The spins lie 9.2 Å or more apart and hardly couple, so they would be paramagnetic at all but the lowest temperatures."]}, "run_times": {"this_property": ["HSE06 single point with band energies (27 atoms, 16 k-points, bands at 3 k-points, spin-polarised): 2.2 min on 16 vCPUs (AMD EPYC).", "PBEsol+U single point (27 atoms, 9 k-points, spin-polarised): 23 s on 4 vCPUs (AMD EPYC).", "HSE06 single point (27 atoms, 16 k-points, spin-polarised): 5.6 min on 16 vCPUs (Intel Xeon).", "Together these used 2.1 vCPU-hours."]}}